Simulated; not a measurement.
{"formula": "Ba3RhZn2", "space_group": "Pnma", "property": "relaxed structure and formation energy", "method": {"name": "r²SCAN", "program": "dft", "known_error": "On alloys and other crystals with few anions or none in our tests, it missed measured formation enthalpies by 0.05 eV per atom and volumes by 1.5% on average. Its competing phases and elements may have used any of our builds. Put on one zero, their energies agreed within 0.13 meV per atom in nine of ten, but about one magnetic run in fifty ended in another state."}, "notes": ["The hull is built from a list of measured and predicted phases of these elements, in the same method. Most of those were relaxed by a learned potential and then loosely by DFT, which in a few left the potential's cell as it was.", "In our tests the cohesive energies of 22 transition metals missed by 0.4 eV per atom on average, and a compound carries its elements' errors in proportion.", "The states at the Fermi level are averaged over about 0.1 eV.", "A label such as Ba1 counts that element's sites, in the structure's order.", "The formation energy is relative to bcc Ba, fcc Rh and hcp Zn.", "Our list of phases has no other structure of this formula, so none was compared."], "structure": {"cell": {"a": 13.503, "b": 4.478, "c": 13.613}, "sites": [["Ba", "4c", 0.0679, 0.25, 0.1293], ["Ba", "4c", 0.2135, 0.25, 0.801], ["Ba", "4c", 0.3895, 0.25, 0.0572], ["Rh", "4c", 0.1314, 0.25, 0.3699], ["Zn", "4c", 0.2832, 0.25, 0.4849], ["Zn", "4c", 0.4515, 0.25, 0.8225]], "relaxed_in": "r²SCAN", "before_relaxation": {"source": "a calculated one from the Alexandria database", "space_group": "Pnma", "cell": {"a": 13.457, "b": 4.541, "c": 13.683}, "sites": [["Ba", "4c", 0.0639, 0.25, 0.1279], ["Ba", "4c", 0.2151, 0.25, 0.7963], ["Ba", "4c", 0.3878, 0.25, 0.0545], ["Rh", "4c", 0.1286, 0.25, 0.3666], ["Zn", "4c", 0.2856, 0.25, 0.4816], ["Zn", "4c", 0.4571, 0.25, 0.8202]]}}, "values": {"formation_energy_eV_per_atom": -0.27, "energy_above_hull_meV_per_atom": 28, "cohesive_energy_eV_per_atom": 2.69, "band_gap_eV": 0.0, "states_at_fermi_level_per_eV_per_atom": 0.77, "unenhanced_sommerfeld_coefficient_mJ_per_K2_per_mol_of_atoms": 1.82, "density_g_per_cm3": 5.21, "volume_Å3_per_atom": 34.3, "magnetic_order": "none", "dimensions_of_bonding": 3, "is_polar": false, "nearest_neighbours_Å": {"Rh–Zn": 2.58, "Ba–Rh": 3.21, "Ba–Zn": 3.23}, "neighbours": {"Ba1": "1 Rh at 3.39 Å and 5 Zn (2 at 3.46, 2 at 3.59 and 1 at 4.15 Å)", "Ba2": "2 Rh at 3.21 Å, 4 Zn (1 at 3.23, 2 at 3.36 and 1 at 3.92 Å) and 3 Ba (1 at 4.22 and 2 at 4.24 Å)", "Ba3": "5 Zn (1 at 3.30, 2 at 3.38 and 2 at 3.51 Å), 3 Rh at 3.41 Å and 5 Ba (2 at 4.04, 1 at 4.22 and 2 at 4.24 Å)", "Rh": "3 Zn (1 at 2.58 and 2 at 2.59 Å) and 6 Ba (2 at 3.21, 1 at 3.39 and 3 at 3.41 Å)", "Zn1": "1 Rh at 2.58 Å and 7 Ba (6 at 3.36 to 3.59 and 1 at 4.15 Å)", "Zn2": "2 Rh at 2.59 Å (120° apart) and 7 Ba at 3.23 to 3.92 Å"}, "lowest_mixture_of_other_formulas": [{"formula": "Ba2RhZn", "space_group": "P6_3/mmc", "share_of_atoms": 0.533, "formation_energy_eV_per_atom": -0.351, "structure_is_from": "OQMD"}, {"formula": "Ba2Zn", "space_group": "I4/mmm", "share_of_atoms": 0.3, "formation_energy_eV_per_atom": -0.149, "structure_is_from": "the Materials Project"}, {"formula": "BaRhZn3", "space_group": "Imma", "share_of_atoms": 0.167, "formation_energy_eV_per_atom": -0.397, "structure_is_from": "OQMD"}], "energy_above_that_mixture_meV_per_atom": 28}, "notes_on_the_results": {"notes": ["DFT reaches this structure both by itself and after a learned potential has taken the relaxation's first steps. No distortion of lower symmetry was looked for, except any that an order of spins or orbitals brings, so the crystal may be unstable against one.", "No lower state came from starting with parallel spins."]}, "run_times": {"relaxation_and_ground_state": ["The learned potential PET-MAD, first guess at the structure, which DFT may not use (24 atoms): 12 s on 4 vCPUs (AMD EPYC).", "r²SCAN single point, 3 runs (24 atoms): from 22 s (40 k-points, light settings) to 2.1 min (12 k-points, spin-polarised) on 4 vCPUs, summing to 4.2 min.", "r²SCAN single point, 3 runs (24 atoms): from 23 s (108 k-points) to 35 s (40 k-points, spin-polarised, light settings) on 16 vCPUs (AMD EPYC), summing to 87 s.", "r²SCAN relaxation, 2 runs (24 atoms): 14 s (20 k-points, 4 steps) and 30 s (48 k-points, 6 steps) on 16 vCPUs (AMD EPYC).", "r²SCAN single point with band energies (24 atoms, 48 k-points, bands at 61 k-points): 44 s on 16 vCPUs (AMD EPYC).", "Together these used 64 vCPU-minutes."]}}